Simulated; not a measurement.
{"formula": "Mg4Pt2InAl", "space_group": "P-6m2", "property": "relaxed structure and formation energy", "method": {"name": "r²SCAN", "program": "dft", "known_error": "On alloys and other crystals with few anions or none in our tests, it missed measured formation enthalpies by 0.05 eV per atom and volumes by 1.5% on average. Its competing phases and elements may have used any of our builds. Put on one zero, their energies agreed within 0.13 meV per atom in nine of ten, but about one magnetic run in fifty ended in another state."}, "notes": ["A learned potential took the relaxation's first steps, and DFT finished it. No distortion of lower symmetry was looked for, except any that an order of spins or orbitals brings, so the crystal may be unstable against one.", "The values with spin–orbit coupling rest on a further run, with no atom moved. All the others leave it out.", "The hull is built from a list of measured and predicted phases of these elements, in the same method. Most of those were relaxed by a learned potential and then loosely by DFT, which in a few left the potential's cell as it was.", "In our tests the cohesive energies of 22 transition metals missed by 0.4 eV per atom on average, and a compound carries its elements' errors in proportion.", "The states at the Fermi level are averaged over about 0.1 eV.", "A label such as Mg1 counts that element's sites, in the structure's order.", "Our list of phases has no other structure of this formula, so none was compared."], "values": {"formation_energy_eV_per_atom": -0.661, "energy_above_hull_meV_per_atom": 34, "cohesive_energy_eV_per_atom": 3.69, "band_gap_eV": 0.0, "states_at_fermi_level_per_eV_per_atom": 0.3, "unenhanced_sommerfeld_coefficient_mJ_per_K2_per_mol_of_atoms": 0.7, "density_g_per_cm3": 6.98, "volume_Å3_per_atom": 18.7, "magnetic_order": "none", "formation_energy_with_spin_orbit_eV_per_atom": -0.652, "band_gap_with_spin_orbit_eV": 0.0, "states_at_fermi_level_with_spin_orbit_per_eV_per_atom": 0.29, "dimensions_of_bonding": 3, "is_polar": false, "nearest_neighbours_Å": {"Pt–Al": 2.6, "Pt–In": 2.6, "Mg–Pt": 2.77}, "neighbours": {"Mg1": "4 Pt (1 at 2.83 and 3 at 2.97 Å), 4 Mg (1 at 2.85 and 3 at 2.93 Å) and 3 Al at 2.97 Å", "Mg2": "4 Pt (1 at 2.77 and 3 at 2.99 Å), 4 Mg (3 at 2.93 and 1 at 2.97 Å) and 3 In at 2.99 Å", "Pt1": "3 In at 2.60 Å and 8 Mg (2 at 2.83 and 6 at 2.99 Å)", "Pt2": "3 Al at 2.60 Å and 8 Mg (2 at 2.77 and 6 at 2.97 Å)", "In": "3 Pt at 2.60 Å and 6 Mg at 2.99 Å", "Al": "3 Pt at 2.60 Å and 6 Mg at 2.97 Å"}, "lowest_mixture_of_other_formulas": [{"formula": "Mg2PtAl", "space_group": "P6_3/mmc", "share_of_atoms": 0.5, "formation_energy_eV_per_atom": -0.759, "structure_is_from": "OQMD"}, {"formula": "Mg2PtIn", "space_group": "P3m1", "share_of_atoms": 0.5, "formation_energy_eV_per_atom": -0.631, "structure_is_from": "our own calculations"}], "energy_above_that_mixture_meV_per_atom": 34}, "structure": {"cell": {"a": 4.506, "c": 8.51}, "sites": [["Mg", "2g", 0, 0, 0.3323], ["Mg", "2h", "1/3", "2/3", 0.1742], ["Pt", "1a", 0, 0, 0], ["Pt", "1d", "1/3", "2/3", 0.5], ["In", "1e", "2/3", "1/3", 0], ["Al", "1f", "2/3", "1/3", 0.5]], "relaxed_in": "r²SCAN", "before_relaxation": {"source": "a calculated one from the Open Quantum Materials Database", "space_group": "P-6m2", "cell": {"a": 4.539, "c": 8.523}, "sites": [["Mg", "2g", 0, 0, 0.3313], ["Mg", "2h", "1/3", "2/3", 0.1747], ["Pt", "1a", 0, 0, 0], ["Pt", "1d", "1/3", "2/3", 0.5], ["In", "1e", "2/3", "1/3", 0], ["Al", "1f", "2/3", "1/3", 0.5]]}}, "notes_on_the_results": {"notes": ["The formation energy is relative to hcp Mg, fcc Pt, tetragonal In and fcc Al.", "No moments survive from a start with parallel spins."]}, "run_times": {"relaxation_and_ground_state": ["The learned potential PET-MAD, first guess at the structure, which DFT may not use (8 atoms): 10 s on 4 vCPUs (Intel Xeon).", "r²SCAN single point, 4 runs (8 atoms): from 8 s (256 k-points, light settings) to 16 s (726 k-points) on 4 vCPUs (AMD EPYC), summing to 47 s.", "r²SCAN relaxation (8 atoms, 320 k-points, 5 steps): 15 s on 4 vCPUs (AMD EPYC).", "r²SCAN relaxation (8 atoms, 726 k-points, 4 steps): 11 s on 16 vCPUs (AMD EPYC).", "r²SCAN single point with band energies (8 atoms, 405 k-points, bands at 147 k-points): 25 s on 4 vCPUs (AMD EPYC).", "r²SCAN single point with density of states (8 atoms, 196 k-points, 1,568-point k-mesh for the density of states): 15 s on 4 vCPUs (AMD EPYC).", "r²SCAN+SOC single point with density of states (8 atoms, 196 k-points, 1,568-point k-mesh for the density of states): 19 s on 16 vCPUs (AMD EPYC).", "Together these used 15 vCPU-minutes."]}}